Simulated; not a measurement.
{"formula": "TlCuThSe3", "space_group": "Cmcm", "property": "point defect", "of": {"defect": "Y on Th's site"}, "method": {"name": "HSE06 supercell at one k-point, with the atoms held where r²SCAN+rVV10 left them after a search in PBEsol, and corrected for its size", "program": "VASP 6.6.1, with our DFT code for the band gap and the permittivities, and pydefect 0.10.1 for the correction"}, "notes": ["Charges from +1 to −1 were calculated, in a supercell of 48 atoms whose images lie 9.5 Å apart. There, at one mean-value k-point, away from Γ, VASP relaxed eight defect structures with PBEsol, and then, with r²SCAN+rVV10, the best at each charge that the defect held. A relaxation stops, often at its first step in the second functional, once it is predicted to gain under 4 meV more in the first or 8 meV in the second, and that gain is counted. One that runs out of steps may have up to 50 meV left. The size correction (after Kumagai and Oba) uses a static permittivity of 15 to 21 by axis.", "Only the nearest neighbours are listed, so longer bonds may be left out.", "The remaining notes are on the crystal's structure and ground state.", "r²SCAN+rVV10 puts Cu's and Ag's filled d levels too high, so such a compound's gap is typically 0.6 to 1.1 eV too narrow, and can close."], "caution": "Some of these results are doubtful; see the notes after them.", "structure": {"cell": {"a": 4.173, "b": 14.232, "c": 10.887}, "sites": [["Tl", "4c", 0, 0.2518, 0.25], ["Cu", "4c", 0, 0.5343, 0.25], ["Th", "4a", 0, 0, 0], ["Se", "4c", 0, 0.9328, 0.25], ["Se", "8f", 0, 0.367, 0.5664]], "relaxed_in": "r²SCAN+rVV10", "starting_structure": "a measured one from the Crystallography Open Database"}, "values": {"host_band_gap_eV": 2.26, "stable_charges": [0, -1], "transition_levels": [{"charges": "0/-1", "above_valence_band_eV": null, "below_conduction_band_eV": null}]}, "ground_state": {"method": "r²SCAN+rVV10", "program": "our DFT code", "energy_above_hull_meV_per_atom": 0, "magnetic_order": "none"}, "notes_on_the_results": {"notes": ["VASP then ran HSE06 on two of the defect's structures and on the perfect cell, with the atoms held. Those are the states that were stable in r²SCAN or might become so, and the hybrid hasn't tested any other charge. The valence-band top is the perfect cell's highest level, moved by r²SCAN's step from its k-point to the true top, and the gap of 2.3 eV is HSE06's by our DFT code. These values leave out spin–orbit coupling, which narrows the ground state's gap by 0.02 eV.", "A carrier is widely spread in the hybrid. In so small a cell its exchange with itself and the size correction then make its level too deep, so that isn't settled. In our tests such acceptors came out 0.15 to 0.35 eV deeper than measured.", "As the Fermi level rises through the gap, the defect's charge goes from 0 to −1. (0/−1) isn't settled, and came out 0.21 eV above the valence-band top and 2.05 eV below the conduction-band bottom. No positive state was found to be stable in the gap.", "Counting from the valence-band top, the study from r²SCAN+rVV10's energies, in the same gap, has (0/−1) shallow, about 0.028 eV from the valence-band top by a hydrogen-like model.", "At a charge of −1, it has 6 Se at 2.86 Å and 4 Cu at 3.45 to 3.47 Å, where Th had 6 Se at 2.90 Å and 4 Cu at 3.46 Å. At a charge of 0, with one unpaired electron, it has 6 Se at 2.86 Å and 4 Cu at 3.46 Å, where Th had 6 Se at 2.90 Å and 4 Cu at 3.46 Å.", "At a charge of 0 a carrier has a wide orbital, which in so small a cell gains up to 0.10 eV too much by exchange with itself, so it may be bound that much less.", "Much of the conduction-band bottom lies on Th, whose 5f levels r²SCAN+rVV10 misplaces, so the defect's levels are less sure than usual."], "on_the_method": {"known_error": "Only two deep acceptors' levels were checked, which were 0.06 and 0.13 eV deeper than measured."}}, "run_times": {"this_property": ["Our DFT code, r²SCAN single point, 2 runs (12 atoms): 15 s (48 k-points) and 26 s (144 k-points) on 4 vCPUs (AMD EPYC).", "Our DFT code, r²SCAN single point with band energies (12 atoms, 48 k-points, bands at 52 k-points): 11 s on 16 vCPUs (AMD EPYC).", "Our DFT code, r²SCAN single point with band energies (12 atoms, 48 k-points, bands at 16 k-points): 23 s on 4 vCPUs (AMD EPYC).", "Our DFT code, HSE06 single point with band energies (12 atoms, 48 k-points, bands at 2 k-points): 3.6 min on 16 vCPUs (Intel Xeon).", "Our DFT code, r²SCAN single point with band energies (12 atoms, 81 k-points, bands at 4 k-points): 17 s on 4 vCPUs (Intel Xeon).", "Our DFT code, r²SCAN DFPT Γ-point phonons, permittivity and Born charges with their ground state (12 atoms, 81 k-points, further k-points of its own for the field's response): 50 s on 16 vCPUs (AMD EPYC).", "pydefect, finite-size charge corrections, 9 runs: 1 to 3 s each on 4 vCPUs, summing to 12 s.", "Its runs, timed or not, include those on the perfect crystal, and the semilocal search for the defect's structures."]}}